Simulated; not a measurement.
{"step": "H in the O vacancy → the vacancy + H on a nearby anion, in a cell of charge +1", "site": "a vacancy of O", "place": "0.4 Å into the amorphous Al₂O₃ from interface 1, amorphous In₃GaZn₂O₈ under amorphous Al₂O₃", "stack": "amorphous Al₂O₃ on amorphous In₃GaZn₂O₈", "series": ["the reactions of one O vacancy (at O134, a vacancy of O) in a stack of amorphous Al₂O₃ on amorphous In₃GaZn₂O₈, by the reagent", "the step H in the O vacancy → the vacancy + H on a nearby anion, in a cell of charge +1, at the O vacancy of amorphous Al₂O₃ in a stack of amorphous Al₂O₃ on amorphous In₃GaZn₂O₈, by its depth at interface 1, amorphous In₃GaZn₂O₈ under amorphous Al₂O₃", "H in the O vacancy → the vacancy + H on a nearby anion, in a cell of charge +1, at the vacancy that O134 leaves in a stack of amorphous Al₂O₃ on amorphous InGa₃Zn₂O₈, and in stacks made from the same glass, by the channel's share of In among In and Ga"], "model": "The clean cell has 270 atoms and is 11.0 × 11.0 Å in the plane. It repeats 15 Å of amorphous In₃GaZn₂O₈ and 12 Å of amorphous Al₂O₃, with no vacuum. The periodic stack has 15 Å of amorphous In₃GaZn₂O₈ and 12 Å of amorphous Al₂O₃, with two abrupt interfaces and no hydrogen. Both glasses were melted and quenched together, with walls to keep their cations from mixing, on the learned potential NEP89, and then annealed on the learned potential PET-MAD, while a restraint kept the layers from polarising along the normal. This one was chosen from 8 that r²SCAN relaxed, by their energies, gaps, built-in fields and odd coordinations. It was quenched as InGaZnO₄, and In then replaced half of the Ga, evenly in depth and on the sites with more neighbours. r²SCAN aged it by keeping whichever of 882 local disturbances lowered it, and relaxed its atoms and its period at a fixed area. The glass rearranged on that replacement, with atoms moving by up to 2.1 Å, so a site may have other neighbours than in the InGaZnO₄ stack. It is one model of many possible local structures.", "method": "Plane-wave PAW DFT in our DFT code, with waves that fade out about a cutoff of 510 eV and end at 561, the one k-point (¼, ¼, ¼) and 0.01 eV of Gaussian smearing. A model of springs sketched routes for this step, with its possible partners and the sides from which they meet. A learned potential followed those, and proposed 4 routes. The meta-GGA r²SCAN took a single point at each one's top, and relaxed the ends of the lowest 2, with all atoms free in a fixed lattice. It ran a climbing-image nudged elastic band of five inner images on 1 of them. The screened hybrid HSE06 then relaxed that route's ends and band again. The values in the double range-separated hybrid HISS are single points on HSE06's structures. A charge's periodic images are removed by this study's own solution of Komsa and Pasquarello's model for layered dielectrics. A band edge is the bulk's in the same functional, lined up by the potential in its layer. Every functional's start, top and end were solved with a search for lower electronic states. This is one step at one site of one model, and another mechanism can be lower. The energies have no vibrations, tunnelling or temperature.", "known_errors": "Against 10 measured activation energies of H₂'s reaction with dangling bonds and of the H's loss, with zero-point terms, HSE06 was 0.35 eV off on average (16% of their size). That missed our marks, but beat predicting no change between like cases. The others' mean misses were: HISS 0.36 eV (17%), r²SCAN 0.39 eV (18%). At the Si and Ge of a channel, its barriers counted from H₂ in the gas were on average 0.33 eV too low (21%), and its energies to free an H atom 0.48 eV too high (18%). Some of the measured barriers count from H₂ dissolved in the oxide, which could move that first error by 0.1 eV (6%) either way. Those are all in Si, SiGe, SiC or SiO₂, and no other material's, passivant's or step's energy was checked. In 162 cases drawn at random, a wider search from another seed found a top over 0.1 eV lower in r²SCAN for 11, by up to 1.05 eV (65% of its barrier). In 124 cases, VASP's r²SCAN barrier on the same structures differed by 0.01 eV on average (0.9%).", "notes": ["The two paths differ in whether Zn44–O104 and Zn44–O264 change, so some of the functionals' spread may come from that."], "conventions": "The reaction energy is the end's less the start's. Each is this route's own local minimum, with the reactants or the products side by side, and their lowest form can lie well under it. Atoms keep their numbers in the clean stack, but for added ones and the site's own H, which follow those, and z runs across the layers. Each near atom is given in one periodic image, so a bond may cross the cell's edge. An IAO charge is an atom's charge in our DFT code's intrinsic atomic orbitals. This thin cell's gap is wider than the bulk's, so it can hold a carrier on atoms that it would leave in a thick layer.", "bonds_in_HSE06": {"broken": ["In31–O112", "Zn44–O104", "O115–Al182", "Al149–H271"], "formed": ["In31–O218", "Zn44–O264", "Zn59–O138", "O112–H271", "Al149–Al182"]}, "barrier_eV": {"HSE06": 2.08, "HISS": 2.35, "r²SCAN": 2.08}, "reverse_barrier_eV": {"HSE06": 1.1, "HISS": 1.22, "r²SCAN": 0.9}, "reaction_energy_eV": {"HSE06": 0.98, "HISS": 1.12, "r²SCAN": 1.18}, "agreement_of_the_functionals": {"spread_of_the_barrier": "0.27 eV, or 13% of HSE06's barrier", "all_give_the_reaction_energy_one_sign": true}, "paths": {"HSE06": {"distance_along_it_angstrom": [0.0, 0.82, 1.63, 2.46, 3.24, 4.06, 4.76], "uncorrected_energy_eV": [0.0, 0.11, 0.56, 2.1, 1.36, 1.0, 0.98], "lengths_angstrom": {"In31–O112": [2.19, 2.2, 2.27, 2.5, 2.78, 3.06, 3.12], "In31–O218": [2.74, 2.7, 2.55, 2.38, 2.24, 2.17, 2.16], "Zn44–O104": [2.17, 2.13, 2.13, 2.15, 2.16, 2.17, 2.59], "Zn44–O264": [2.61, 2.64, 2.62, 2.59, 2.57, 2.53, 2.11], "Zn59–O138": [2.8, 2.75, 2.71, 2.61, 2.4, 2.22, 2.14], "O112–H271": [2.92, 2.87, 2.31, 1.33, 0.98, 0.99, 0.99], "O115–Al182": [1.91, 2.19, 2.82, 2.98, 3.09, 3.11, 3.1], "Al149–Al182": [3.81, 3.45, 3.14, 2.92, 2.76, 2.69, 2.69], "Al149–H271": [1.64, 1.67, 1.72, 2.0, 2.36, 2.58, 2.61], "Al179–H271": [2.52, 2.65, 2.43, 2.11, 2.17, 2.32, 2.32]}}, "r²SCAN": {"distance_along_it_angstrom": [0.0, 0.97, 1.87, 2.76, 3.4, 4.24, 4.87], "uncorrected_energy_eV": [0.0, 0.05, 0.46, 2.1, 1.61, 1.23, 1.19], "lengths_angstrom": {"In31–O112": [2.21, 2.21, 2.26, 2.48, 2.67, 2.96, 3.06], "In31–O218": [2.56, 2.6, 2.52, 2.36, 2.26, 2.18, 2.16], "Zn59–O138": [2.83, 2.79, 2.71, 2.6, 2.44, 2.24, 2.15], "O112–H271": [2.89, 2.93, 2.37, 1.31, 1.0, 0.99, 0.99], "O115–Al182": [1.91, 2.11, 2.79, 2.97, 3.06, 3.09, 3.09], "Al149–Al182": [3.82, 3.48, 3.15, 2.91, 2.78, 2.7, 2.7], "Al149–H271": [1.64, 1.66, 1.72, 2.02, 2.32, 2.56, 2.61], "Al179–H271": [2.45, 2.68, 2.45, 2.11, 2.16, 2.33, 2.33]}}}, "hydrogen's_vibrations_in_r²SCAN": {"moving_atoms_with_all_others_held": ["H271"], "harmonic_modes_per_cm": {"start": [701, 787, 1684], "top": ["1261i", 1068, 1359], "end": [932, 1142, 3032]}, "zero_point_energy_to_add_eV": {"barrier": {"H": -0.046, "D": -0.033}, "reverse_barrier": {"H": -0.166, "D": -0.117}, "reaction_energy": {"H": 0.12, "D": 0.085}}}, "rates": {"about": "Estimates as (kT/h) exp(−barrier/kT), with any zero-point term above, and with no entropy or tunnelling. They are for atoms that already lie as at that end, so the supply of a reactant isn't in them. A barrier under 0.15 eV has none, nor has a path with no top between its ends, or an end that is held or that lies over a dip. The isotope ratio is from the harmonic partition functions of the modes above. An error of 0.1 eV is a factor of 18 at 125 °C, and of 6 at 400 °C.", "forward at 125 °C": {"log10_per_second": {"HSE06": -12.8, "HISS": -16.2, "r²SCAN": -12.8}, "spread_in_decades": 3.4, "rate_over_that_with_D_for_every_moving_H": 1.7}, "forward at 400 °C": {"log10_per_second": {"HSE06": -2.1, "HISS": -4.1, "r²SCAN": -2.1}, "spread_in_decades": 2.0, "rate_over_that_with_D_for_every_moving_H": 1.5}, "reverse at 125 °C": {"log10_per_second": {"HSE06": 1.1, "HISS": -0.4, "r²SCAN": 3.6}, "spread_in_decades": 4.0, "rate_over_that_with_D_for_every_moving_H": 4.3}, "reverse at 400 °C": {"log10_per_second": {"HSE06": 6.2, "HISS": 5.3, "r²SCAN": 7.7}, "spread_in_decades": 2.4, "rate_over_that_with_D_for_every_moving_H": 2.4}}, "electrons_in_HSE06": {"gap of amorphous In₃GaZn₂O₈, eV": 2.26, "start": {"iao_charges": {"H271": -0.27, "Al149": 1.16, "Al182": 1.36, "Al179": 1.27, "O112": -1.02}}, "top": {"iao_charges": {"H271": 0.15, "Al149": 1.01, "Al182": 1.07, "Al179": 1.28, "O112": -0.94}, "localised orbitals over the valence edge of amorphous In₃GaZn₂O₈": [{"eV": 0.91, "spin": "both", "filling": 1.0, "largest_shares": {"H271": 0.23, "O112": 0.18, "Al149": 0.14, "Al182": 0.13}}]}, "end": {"iao_charges": {"H271": 0.37, "Al149": 0.89, "Al182": 0.99, "Al179": 1.28, "O112": -0.92}, "localised orbitals over the valence edge of amorphous In₃GaZn₂O₈": [{"eV": 1.26, "spin": "both", "filling": 1.0, "largest_shares": {"Al149": 0.29, "Al182": 0.26, "O105": 0.06}}]}}, "ends_in_HSE06": {"start": [{"atom": "H271", "bonds_angstrom": {"Al149": 1.639}}, {"atom": "Al149", "bonds_angstrom": {"H271": 1.639, "O105": 1.724, "O130": 1.739, "O204": 1.753}, "bond_angles_degrees": [93.2, 107.8, 112.3, 112.6, 113.6, 116.1]}, {"atom": "Al182", "bonds_angstrom": {"O210": 1.767, "O113": 1.786, "O62": 1.837, "O115": 1.913}, "bond_angles_degrees": [81.3, 95.0, 107.8, 111.8, 123.3, 141.0]}, {"atom": "Al179", "bonds_angstrom": {"O112": 1.742, "O216": 1.772, "O106": 1.797, "O62": 1.821}, "bond_angles_degrees": [89.3, 102.8, 105.9, 111.5, 115.7, 129.8]}, {"atom": "O112", "bonds_angstrom": {"Al179": 1.742, "Zn59": 1.934, "In31": 2.19}, "bond_angles_degrees": [112.5, 114.9, 130.0]}], "end": [{"atom": "H271", "bonds_angstrom": {"O112": 0.989}}, {"atom": "Al149", "bonds_angstrom": {"O105": 1.763, "O130": 1.791, "O204": 1.806, "Al182": 2.693}, "bond_angles_degrees": [90.0, 92.9, 105.8, 107.6, 118.2, 130.3]}, {"atom": "Al182", "bonds_angstrom": {"O210": 1.777, "O113": 1.824, "O62": 1.865, "Al149": 2.693}, "bond_angles_degrees": [94.4, 95.4, 111.2, 111.8, 112.4, 132.0]}, {"atom": "Al179", "bonds_angstrom": {"O216": 1.767, "O112": 1.778, "O62": 1.789, "O106": 1.801}, "bond_angles_degrees": [90.8, 105.0, 105.5, 112.0, 112.4, 129.4]}, {"atom": "O112", "bonds_angstrom": {"H271": 0.989, "Al179": 1.778, "Zn59": 2.018}, "bond_angles_degrees": [101.4, 110.4, 121.4]}]}, "near_atoms_in_HSE06_angstrom": {"start": {"H271": [0.6, -0.47, 1.25], "O112": [-1.11, -0.29, -1.11], "Al149": [1.98, -0.64, 0.38], "Al179": [-1.78, -0.69, 0.45], "Al182": [-0.34, 1.58, 2.43], "O130": [1.78, -0.84, -1.34], "O62": [-1.73, 0.75, 1.57], "Zn59": [-1.22, 1.57, -1.6], "O84": [-0.44, 2.79, -0.23], "O106": [-1.34, -2.4, 0.76], "In31": [0.18, -1.88, -1.9], "O105": [2.83, 0.84, 0.21], "O113": [1.2, 2.43, 2.09], "O210": [-0.14, 0.32, 3.65], "O204": [2.97, -1.96, 0.96], "O216": [-3.49, -1.14, 0.46], "Al171": [0.8, -1.23, 3.64], "In25": [0.11, -3.75, 1.47], "O229": [1.37, -2.74, 2.89], "O82": [2.63, -0.53, 3.26], "O206": [0.37, -1.01, -4.06], "Al192": [-3.29, 0.97, 2.59], "O266": [-3.09, 1.66, -2.62], "Ga11": [-3.1, -3.04, 0.49], "O138": [-2.91, 3.75, -1.07], "O115": [-0.89, 3.36, 2.85], "O218": [1.8, -3.51, -3.39], "O264": [-2.58, -5.2, 0.97], "Zn44": [-3.54, 5.49, -1.43], "O104": [-3.05, 5.28, -3.54]}, "top, those over 0.1 Å from the start": {"H271": [0.0, 0.0, 0.0], "O112": [-0.92, -0.2, -0.94], "Al149": [1.91, -0.51, 0.34], "Al179": [-1.92, -0.76, 0.42], "Al182": [-0.04, 1.08, 1.83], "O62": [-1.83, 0.71, 1.46], "Zn59": [-1.26, 1.69, -1.57], "In31": [0.39, -2.04, -2.01], "O210": [-0.14, 0.23, 3.4], "O204": [2.88, -1.86, 0.94], "O216": [-3.58, -1.26, 0.31], "Ga11": [-3.13, -3.16, 0.48], "O138": [-2.84, 3.68, -0.98], "O115": [-0.97, 3.72, 2.84], "Zn44": [-3.45, 5.41, -1.44]}, "end, those over 0.1 Å from the start": {"H271": [-0.19, 0.01, -1.19], "O112": [-1.18, 0.1, -1.14], "Al149": [1.74, -0.48, 0.5], "Al179": [-1.78, -0.58, 0.4], "Al182": [0.08, 0.99, 2.04], "O130": [1.36, -0.61, -1.25], "Zn59": [-1.42, 2.05, -1.59], "O84": [-0.29, 2.9, -0.23], "O106": [-1.32, -2.31, 0.61], "In31": [0.61, -2.27, -2.11], "O204": [2.83, -1.84, 0.93], "O216": [-3.48, -1.02, 0.3], "Al171": [0.76, -1.29, 3.72], "O266": [-3.16, 1.73, -2.75], "Ga11": [-3.12, -2.87, 0.4], "O138": [-2.81, 3.55, -0.95], "O115": [-0.95, 3.78, 2.9], "O264": [-2.66, -5.33, 0.88], "Zn44": [-3.44, 5.4, -1.06]}}, "run_times": ["r²SCAN relaxation in our DFT code (270 atoms): 64 s on 16 vCPUs (AMD EPYC).", "r²SCAN single point with a search for lower states in our DFT code, 4 runs (270 atoms): 129 to 135 s each on 16 vCPUs (AMD EPYC).", "sketches of the reaction's routes from a model of springs: 4 s on 2 vCPUs (AMD EPYC).", "searches for saddles and their ends with a learned potential, and not DFT (270 atoms): 39 s on one shared H100.", "r²SCAN single point in our DFT code, 4 runs (270 atoms): 36 to 85 s each on 16 vCPUs (AMD EPYC, Intel Xeon).", "r²SCAN relaxation of a reaction's end in our DFT code, 4 runs (270 atoms): 78 to 91 s each on 16 vCPUs (AMD EPYC).", "r²SCAN elastic band in our DFT code (270 atoms): 972 s on 16 vCPUs (AMD EPYC).", "HSE06 relaxation in our DFT code (270 atoms): 32 s on one H200.", "HSE06 single point with a search for lower states in our DFT code (270 atoms): 598 s on 32 vCPUs (AMD EPYC).", "HSE06 relaxation of a reaction's end in our DFT code, 2 runs (270 atoms): 17 to 23 s each on one H200.", "HSE06 elastic band in our DFT code (270 atoms): 102 s on one H100.", "HSE06 single point with a search for lower states in our DFT code, 2 runs (270 atoms): 43 s each on one H100.", "HSE06 single point with a search for lower states in our DFT code (270 atoms): 41 s on one H200.", "HISS single point with a search for lower states in our DFT code (270 atoms): 57 s on one H100.", "HISS single point with a search for lower states in our DFT code (270 atoms): 909 s on 32 vCPUs (Intel Xeon).", "HISS single point with a search for lower states in our DFT code, 2 runs (270 atoms): 57 to 60 s each on one H200.", "r²SCAN displacements of hydrogen in our DFT code, 3 runs (270 atoms): 143 to 187 s each on 16 vCPUs (AMD EPYC)."]}